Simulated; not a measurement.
{"formula": "C22H38F6MnN8O4P", "space_group": "P-1", "property": "Bader charges", "method": {"name": "r²SCAN+rVV10, with Bader's analysis of the density", "program": "our DFT code", "known_error": "In our tests on over 100 crystals, our DFT code's and VASP's mean charges of an element differed by 0.01 e in the median, and by about 0.3 e at most, in perchlorates, where our DFT code's match a calculation with all the electrons."}, "notes": ["Sites are numbered by element in the order of the structure's list, and are given only where an element's atoms differ by 0.05 e or more.", "A Bader charge is not an oxidation state: in a salt it's usually smaller, and in an alloy it also counts how the atoms share the space.", "Our own script averages the atoms' charges, and gives any maximum of the density on a bond between two like atoms of a non-metal or metalloid to those atoms.", "The remaining notes are on the crystal's structure and ground state.", "Without a U, the gap in r²SCAN+rVV10 of a compound with moments on an open d shell can be several times too narrow.", "r²SCAN+rVV10 can choose the wrong magnetic order, or give one to a crystal that really has none."], "caution": "Some of these results are doubtful; see the notes after them.", "values": {"mean_charges_e": null}, "structure": {"cell": {"a": 7.18, "b": 7.731, "c": 13.219, "alpha": 76.33, "beta": 77.8, "gamma": 81.37}, "sites": [["N", "2i", 0.1434, 0.784, 0.1755], ["N", "2i", 0.2119, 0.1157, 0.0253], ["N", "2i", 0.337, 0.8317, 0.2721], ["N", "2i", 0.4624, 0.136, 0.0975], ["H", "2i", 0.0311, 0.1026, 0.6339], ["H", "2i", 0.0377, 0.2957, 0.5319], ["H", "2i", 0.0504, 0.8063, 0.7741], ["H", "2i", 0.0765, 0.5355, 0.6302], ["H", "2i", 0.1103, 0.4743, 0.7624], ["H", "2i", 0.1212, 0.862, 0.4605], ["H", "2i", 0.1713, 0.3136, 0.6817], ["H", "2i", 0.1333, 0.6637, 0.8862], ["H", "2i", 0.2164, 0.4442, 0.1564], ["H", "2i", 0.2489, 0.3413, 0.8975], ["H", "2i", 0.2528, 0.4462, 0.4568], ["H", "2i", 0.2626, 0.3485, 0.2855], ["H", "2i", 0.2981, 0.7359, 0.766], ["H", "2i", 0.3248, 0.9176, 0.8652], ["H", "2i", 0.3858, 0.9202, 0.3035], ["H", "2i", 0.414, 0.5013, 0.1979], ["H", "2i", 0.3784, 0.6173, 0.4694], ["H", "2i", 0.463, 0.5018, 0.3653], ["H", "2i", 0.4381, 0.6362, 0.0149], ["Mn", "1a", 0, 0, 0], ["C", "2i", 0.0692, 0.4261, 0.7], ["C", "2i", 0.0571, 0.7968, 0.4137], ["C", "2i", 0.1348, 0.6234, 0.2638], ["C", "2i", 0.1674, 0.7749, 0.8186], ["C", "2i", 0.2149, 0.697, 0.3451], ["C", "2i", 0.2671, 0.8896, 0.1822], ["C", "2i", 0.2658, 0.47, 0.2235], ["C", "2i", 0.3005, 0.2599, 0.9662], ["C", "2i", 0.315, 0.0452, 0.1031], ["C", "2i", 0.3348, 0.5569, 0.4128], ["C", "2i", 0.4549, 0.2708, 0.0109], ["P", "1f", 0.5, 0, 0.5], ["O", "2i", 0.0848, 0.7798, 0.0861], ["O", "2i", 0.1891, 0.9306, 0.8533], ["F", "2i", 0.3499, 0.0904, 0.421], ["F", "2i", 0.3496, 0.8607, 0.5671], ["F", "2i", 0.4081, 0.1385, 0.5762]], "relaxed_in": "r²SCAN+rVV10", "starting_structure": "a measured one from the Crystallography Open Database"}, "ground_state": {"method": "r²SCAN+rVV10", "program": "our DFT code", "energy_above_hull_meV_per_atom": 227, "magnetic_order": "ferromagnetic", "kind_of_order_is_decided_in_this_method": false}, "notes_on_the_results": {"notes": ["A run for this analysis departs from the ground state's: a moment differs by 2.00 μB. So one of the two isn't converged, or they are in different states. For that reason its figures, which follow, don't count as the crystal's values.", "Bader charges, in e, as each element's mean: N −1.12, H +0.10, Mn +1.71, C +0.38, P +3.99, O −0.93 and F −0.83.", "Where an element's atoms differ, their charges by site are: N1 −0.67, N2 −1.30, N3 −1.21, N4 −1.29, H1 +0.03, H2 +0.01, H3 +0.03, H4 +0.03, H5 +0.01, H6 +0.06, H7 +0.06, H8 +0.02, H9 +0.03, H10 +0.09, H11 +0.02, H12 +0.05, H13 +0.06, H14 +0.64, H15 +0.48, H16 +0.01, H17 +0.06, H18 +0.03, H19 +0.09, C1 −0.02, C2 −0.03, C3 +0.34, C4 +0.47, C5 +0.35, C6 +1.13, C7 −0.03, C8 +0.42, C9 +1.09, C10 −0.02, C11 +0.45, O1 −0.68 and O2 −1.17.", "The atoms' regions have mean volumes, in Å³, of: N 12.4, H 6.2, Mn 8.6, C 8.4, P 2.2, O 14.5 and F 15.0.", "The remaining notes are on the crystal's structure and ground state.", "Its volume ends 8% smaller than in the measured structure from which it began. The calculation leaves out thermal and zero-point expansion.", "The magnetic order is undecided, since the lowest states are too close to rank with confidence. The spins lie 7.2 Å or more apart and hardly couple, so they would be paramagnetic at all but the lowest temperatures."]}, "run_times": {"this_property": ["Our DFT code, r²SCAN+rVV10 single point with Bader charges (80 atoms, 72 k-points, spin-polarised): 4.9 min on 16 vCPUs (Intel Xeon)."]}}